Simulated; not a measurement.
{"formula": "Mg2Pd3Zn6", "space_group": "P-1", "property": "relaxed structure and formation energy", "method": {"name": "r²SCAN", "program": "dft", "known_error": "On alloys and other crystals with few anions or none in our tests, it missed measured formation enthalpies by 0.05 eV per atom and volumes by 1.5% on average. Its competing phases and elements may have used any of our builds. Put on one zero, their energies agreed within 0.13 meV per atom in nine of ten, but about one magnetic run in fifty ended in another state."}, "notes": ["A learned potential took the relaxation's first steps, and DFT finished it. No distortion of lower symmetry was looked for, except any that an order of spins or orbitals brings, so the crystal may be unstable against one.", "The hull is built from a list of measured and predicted phases of these elements, in the same method. Most of those were relaxed by a learned potential and then loosely by DFT, which in a few left the potential's cell as it was.", "In our tests the cohesive energies of 22 transition metals missed by 0.4 eV per atom on average, and a compound carries its elements' errors in proportion.", "The states at the Fermi level are averaged over about 0.1 eV.", "A label such as Pd1 counts that element's sites, in the structure's order.", "The formation energy is relative to hcp Mg, fcc Pd (ferromagnetic in r²SCAN, unlike the real metal; the moments lower that metal by about 10 meV per Pd atom) and hcp Zn.", "Our list of phases has no other structure of this formula, so none was compared."], "structure": {"cell": {"a": 4.658, "b": 4.935, "c": 7.311, "alpha": 86.74, "beta": 83.85, "gamma": 76.38}, "sites": [["Mg", "2i", 0.449, 0.0902, 0.1936], ["Pd", "1a", 0, 0, 0], ["Pd", "2i", 0.3235, 0.29, 0.5466], ["Zn", "2i", 0.1202, 0.8186, 0.6192], ["Zn", "2i", 0.1947, 0.649, 0.2696], ["Zn", "2i", 0.2499, 0.4686, 0.9007]], "relaxed_in": "r²SCAN", "before_relaxation": {"source": "a calculated one from the Alexandria database", "space_group": "P-1", "cell": {"a": 4.805, "b": 4.981, "c": 7.242, "alpha": 86.11, "beta": 81.92, "gamma": 78.9}, "sites": [["Mg", "2i", 0.4504, 0.0858, 0.1957], ["Pd", "1a", 0, 0, 0], ["Pd", "2i", 0.3263, 0.2886, 0.5481], ["Zn", "2i", 0.1198, 0.8174, 0.6188], ["Zn", "2i", 0.1919, 0.6368, 0.2648], ["Zn", "2i", 0.2563, 0.4628, 0.905]]}}, "values": {"formation_energy_eV_per_atom": -0.397, "energy_above_hull_meV_per_atom": 57, "cohesive_energy_eV_per_atom": 2.63, "band_gap_eV": 0.0, "states_at_fermi_level_per_eV_per_atom": 0.23, "unenhanced_sommerfeld_coefficient_mJ_per_K2_per_mol_of_atoms": 0.55, "density_g_per_cm3": 7.78, "volume_Å3_per_atom": 14.76, "magnetic_order": "none", "dimensions_of_bonding": 3, "is_polar": false, "nearest_neighbours_Å": {"Zn–Zn": 2.57, "Pd–Zn": 2.6, "Mg–Zn": 2.68}, "neighbours": {"Mg": "7 Zn at 2.68 to 2.87 Å, 4 Pd at 2.71 to 2.78 Å and 1 Mg at 2.97 Å [cuboctahedron]", "Pd1": "8 Zn at 2.64 to 2.93 Å and 4 Mg (2 at 2.75 and 2 at 2.78 Å) [cuboctahedron]", "Pd2": "8 Zn at 2.60 to 2.82 Å, 2 Mg at 2.71 and 2.77 Å and 2 Pd at 2.94 and 3.02 Å", "Zn1": "5 Zn at 2.57 to 3.04 Å, 5 Pd at 2.62 to 2.93 Å and 2 Mg at 2.68 and 2.80 Å [cuboctahedron]", "Zn2": "4 Pd (1 at 2.60, 2 at 2.64 and 1 at 2.82 Å), 6 Zn at 2.70 to 3.04 Å and 2 Mg at 2.72 and 2.80 Å [cuboctahedron]", "Zn3": "6 Zn at 2.57 to 2.96 Å, 3 Pd (1 at 2.71, 1 at 2.74 and 1 at 2.85 Å) and 3 Mg (1 at 2.84 and 2 at 2.87 Å) [cuboctahedron]"}, "lowest_mixture_of_other_formulas": [{"formula": "Mg2PdZn3", "space_group": "R-3m", "share_of_atoms": 0.545, "formation_energy_eV_per_atom": -0.409, "structure_is_from": "Alexandria"}, {"formula": "PdZn", "space_group": "P4/mmm", "share_of_atoms": 0.273, "formation_energy_eV_per_atom": -0.596, "structure_is_from": "the Materials Project"}, {"formula": "PdZn3", "space_group": "I4/mmm", "share_of_atoms": 0.182, "formation_energy_eV_per_atom": -0.376, "structure_is_from": "the Materials Project"}], "energy_above_that_mixture_meV_per_atom": 57}, "notes_on_the_results": {"notes": ["No lower state came from starting with parallel spins."]}, "run_times": {"relaxation_and_ground_state": ["The learned potential PET-MAD, first guess at the structure, which DFT may not use (11 atoms): 12 s on 4 vCPUs (Intel Xeon).", "r²SCAN single point (11 atoms, 60 k-points, spin-polarised): 21 s on 4 vCPUs (AMD EPYC).", "r²SCAN single point, 4 runs (11 atoms): from 7 s (224 k-points, light settings) to 22 s (540 k-points) on 16 vCPUs (AMD EPYC), summing to 55 s.", "r²SCAN relaxation, 2 runs (11 atoms): 29 s (240 k-points, 9 steps) and 42 s (540 k-points, 7 steps) on 16 vCPUs (AMD EPYC).", "r²SCAN single point with band energies (11 atoms, 288 k-points, bands at 658 k-points): 14 s on 16 vCPUs (AMD EPYC).", "Together these used 40 vCPU-minutes."]}}